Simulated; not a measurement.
{"formula": "CoNiPd", "space_group": "C2/m", "property": "magnetic ground state among collinear orders", "method": {"name": "r²SCAN", "program": "dft", "known_error": "On metals of V to Ni other than oxides and halides in our tests, it told rightly whether a magnet has a net moment or is an antiferromagnet in 82 of 96, made strong magnets' net moments 14% too large on average, and gave moments to 13 of 22 that have no magnetic order. Its competing phases and elements may have used any of our builds. Put on one zero, their energies agreed within 0.13 meV per atom in nine of ten, but about one magnetic run in fifty ended in another state."}, "notes": ["The moments are spins alone, and a site's is that within a sphere whose radius is about 0.4 of its atom's shortest bond.", "Moments that are too large can reverse the polarisation's sign, as they do in iron.", "r²SCAN puts the magnetic metals Cr, Fe and Co too low in energy beside many of their compounds, so one that has been made can seem unstable, most of all where that element is among its competing phases.", "In our tests r²SCAN made most magnetic metals' net moments too large, a few by over half. A weak moment can be several times too large, and even a large one may not be real."], "caution": "Some of these results are doubtful; see the notes after them.", "values": {"magnetic_order": "ferromagnetic", "kind_of_order_is_decided_in_this_method": true, "net_moment_μB_per_formula_unit": 3.04, "magnetisation_T": 0.97, "site_moments_μB": {"Co": 2.12, "Ni": 0.85, "Pd": 0.28}, "spin_polarisation_at_fermi_level_percent": -65, "list_of_orders": [{"order": "parallel spins", "energy_meV_per_magnetic_atom": 0}, {"order": "spins opposed in none of the Co–Co pairs at 2.29 Å, none of the Ni–Ni pairs at 2.60 Å, none of the Co–Co pairs at 2.60 Å and all at 2.95 Å", "energy_meV_per_magnetic_atom": 47}, {"order": "spins opposed in none of the Co–Co pairs at 2.29 Å, half of the Ni–Ni pairs at 2.60 Å, none of the Co–Co pairs at 2.60 Å and none at 2.95 Å", "energy_meV_per_magnetic_atom": 52}, {"order": "spins opposed in all of the Co–Co pairs at 2.29 Å, half of the Ni–Ni pairs at 2.60 Å, none of the Co–Co pairs at 2.60 Å and none at 2.95 Å (0.3 μB on Ni)", "energy_meV_per_magnetic_atom": 184}]}, "structure": {"cell": {"a": 11.09, "b": 2.604, "c": 5.231, "beta": 104}, "sites": [["Co", "4i", 0.0004, 0, 0.2187], ["Ni", "4i", 0.3351, 0, 0.9194], ["Pd", "4i", 0.343, 0, 0.4164]], "relaxed_in": "r²SCAN", "starting_structure": "a calculated one from the Alexandria database"}, "ground_state": {"method": "r²SCAN", "program": "dft", "energy_above_hull_meV_per_atom": 51}, "notes_on_the_results": {"notes": ["By their coarse meshes of k-points, the list's energies can be several meV off.", "The polarisation is averaged over about 0.1 eV, and is negative since it favours the minority spin.", "This is the lowest state found from 25 collinear starts. The list's distances and energies, per Co or Ni atom, are from rougher runs with fewer k-points, on the structure relaxed from parallel spins. With the two compared states relaxed and with the full k-points, the best other state lies 45 meV per Co or Ni atom higher. The list leaves out further states, from +72 up."]}}